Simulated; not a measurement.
{"formula": "LaY2N3", "space_group": "C2/m", "property": "refractive index and optical absorption", "method": {"name": "r²SCAN by independent particles, moved to HSE06's gap, without excitons, local fields, phonons or spin–orbit coupling", "program": "dft", "known_error": "In our tests on 54 crystals with direct gaps over 1.2 eV, it missed the refractive index measured below the gap by 3% on average, while Abbe numbers were about a quarter too high, and absorption near the edge was often only half the measured."}, "notes": ["r²SCAN misplaces the f levels of La, so the transitions from or to them are unreliable.", "The onsets share the error of HSE06's gap. In our tests on 150 semiconductors to which it gave 1 to 4 eV, HSE06 missed the measured gap by 0.3 eV on average, and was up to about 1 eV too narrow in ionic ones.", "Coordinates of k are in the reciprocal axes of the conventional cell."], "structure": {"cell": {"a": 6.165, "b": 10.684, "c": 6.171, "beta": 109.42}, "sites": [["La", "4g", 0, 0.3328, 0], ["Y", "2a", 0, 0, 0], ["Y", "2d", 0, 0.5, 0.5], ["Y", "4h", 0, 0.1636, 0.5], ["N", "4i", 0.2358, 0, 0.7407], ["N", "8j", 0.2478, 0.161, 0.2603]], "relaxed_in": "r²SCAN", "starting_structure": "a calculated one from the Alexandria database"}, "values": {"refractive_index_at_long_wavelengths": 2.98, "electronic_permittivity": 8.89, "refractive_index_at_589_nm": 2.82, "refractive_index_at_589_nm_by_polarisation": {"at 38° from c": 2.81, "along b": 2.81, "at 18° from a": 2.84}, "birefringence_at_long_wavelengths": 0.021, "birefringence_at_589_nm": 0.033, "abbe_number": null, "onset_of_direct_absorption_at_1_per_μm_eV": 1.19, "onset_above_band_gap_eV": 0.13, "onset_of_direct_absorption_at_10_per_μm_eV": 1.38, "direct_absorption_at_589_nm_per_μm": 18, "efficiency_of_an_ideal_solar_cell_0.5_μm_thick_by_direct_absorption_percent": 28.5}, "ground_state": {"method": "r²SCAN", "program": "dft", "energy_above_hull_meV_per_atom": 50, "magnetic_order": "none"}, "notes_on_the_results": {"notes": ["Every transition is moved up by 0.52 eV, which makes the least direct gap 1.19 eV, as in HSE06. The band gap in HSE06 is 1.07 eV, and without phonons nothing is absorbed between the two.", "The transition across r²SCAN's least direct gap, at the zone-boundary point k = (0.5, 0.5, −0.5), is weak: its Kane energy 2|p|²/m is 0.96 eV, as a mean over polarisations. The first transition at that point whose mean Kane energy is 1 eV or more lies 0.08 eV higher.", "The polarisations' onsets lie close together: their spread, from where one reaches 1 per μm to where all do, is 0.06 eV.", "Up to 8 eV, the mean ε₂, smoothed, has a peak of 5.3 at 1.6 eV.", "Light of 589 nm lies above the direct gap, so the index there is the real part of a complex one, which we haven't tested and which can change fast with the wavelength. The mean index doesn't rise from 656 nm to 486, where it is 2.93 and 2.71, so it has no Abbe number.", "Sunlight (AM1.5G) offers 45.0 mA/cm² above the band gap of 1.07 eV, of which a film 500 nm thick on a mirror, with no reflection at its front, absorbs 40.0 by direct transitions. With only the radiative loss of a perfect absorber with that gap, a film's efficiency would be 28.5%.", "The remaining notes are on the crystal's structure and ground state.", "At its size, the gap in r²SCAN is typically 20 to 40% too narrow, by our tests, and can be under half the real one."]}, "run_times": {"this_property": ["HSE06 single point with band energies (12 atoms, 100 k-points, bands at 2 k-points): 34 s on 16 vCPUs (AMD EPYC).", "r²SCAN single point with independent-particle optics, 2 runs (12 atoms, 192 k-points): 26 s (1 k-point for the optics, 61 empty bands) and 15 min (84 empty bands) on 4 vCPUs (AMD EPYC).", "Together these used 71 vCPU-minutes."]}}